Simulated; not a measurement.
{"title": "the first reaction of F₂ near the Si–Si back bond of (*Si)(*SiH)₂SiH, on Si(110), with one H on each top Si atom", "sort": "an etchant's first reaction at a bond", "process": "chemical etching, by neutral molecules or atoms in a vacuum, with no ions, light or solvent", "equation": "the surface + F₂(g) → F (on its neighbour H73) + F (on the site's own Si49), with the surface's Si49–H73 parted, which frees HF", "notation": "A star marks an atom that is bound to the rest of the solid, a dot a dangling bond, and (g) one molecule or atom in the gas.", "surface": "Si(110), with one H on each top Si atom.", "molecules": ["F₂, fluorine"], "method": {"slab": "The slab was cut from the bulk crystal, with 5 atomic layers and an H-capped back. The lowest layer and its H are held. For this record DFT relaxed all but the 24 held atoms of the slab's 84 (Si₆₀H₂₄), in a periodic cell of 11.53 by 10.87 Å at 90° (1.25 nm²) that is 25 Å high. The cell's sides and the held atoms' places were set beforehand, with our DFT code, another plane-wave PAW code.", "dft": "Plane-wave PAW DFT in VASP 6.6.1, with a cutoff of 500 eV, a 2×2 mesh of k-points shifted from Γ by 0.5 and 0.5 of a step, Gaussian smearing of 0.01 eV and a dipole correction. Each gas is one molecule in a box, at the same cutoff. The PAW datasets are VASP's F_GW_new, H_GW and Si, whose projectors are applied in real space on slabs. Structures were converged on r²SCAN+rVV10's own forces, to 0.03 eV/Å unless a doubt says otherwise, by our optimiser, in which a learned potential only chooses the next point. Each energy is then a single point from a fresh start, with its total moment held at a whole number. Where a closed shell on a slab had orbitals that polarise easily, or a narrow gap, a start with opposed moments was tried too, and a triplet if that won, if the gap was narrow or, in r²SCAN+rVV10, if one atom had filled and empty levels close together. A molecule with a small gap was tried at other total moments. Other methods began from r²SCAN+rVV10's moments, and on a slab kept an open shell's total. The lowest state is given, and that search can miss a lower one. The values in HSE06-D3(BJ), rev-vdW-DF2 and RPBE are such single points on r²SCAN+rVV10's structures, and not those methods' own minima or saddles. RPBE has no dispersion term, so can put a state that dispersion binds, as it does a large adsorbed molecule, far too high. Short launches in RPBE start each run, seed its spins, and print the charges of r²SCAN+rVV10's orbitals, which they then hold still. Their energies and forces, of which VASP can warn, aren't used. HSE06's exact exchange is on VASP's coarser grid (PRECFOCK = Fast), which by an estimate puts about 1% of such cases off by 0.02 to 0.05 eV, or over 10% of a small value.", "search": "Paths were searched with the potential PET-MAD (PET-MAD-S 1.6, learned from r²SCAN without spin), with D3(BJ) added. From 3 choices of reacting atoms it relaxed 80 poses with the bonds half made, tried to climb from 16 of them to saddles, and drove the bonds from 10 other starts, and found 10 paths, repeats included. The choices were of these sorts: end on; side on. One of the lowest paths was then tried in DFT. A lower path, or another reaction altogether, may exist. Any barrier between the gas and the path's start wasn't searched for in DFT. Beside those counts, a second search from 40 new starts, with another learned potential, offered DFT no further path. Paths that begin after some other reaction were refused.", "clusters": "A value “on a cluster” is the slab's in HSE06-D3(BJ), plus the named method's less HSE06-D3(BJ)'s on H16F2Si7, which is cut from each structure around the reacting atoms, with H on its 13 cut bonds. A gas is its own cluster. Those runs are PySCF's, all-electron and scalar-relativistic (X2C), with density fitting and no counterpoise correction. The functionals are in x2c-TZVPPall with added diffuse functions, and the VV10 and rVV10 terms are evaluated on densities that were converged without them. CCSD(T) is on restricted Hartree–Fock orbitals in x2c-TZVPPall, with a frozen core, and without the empty natural orbitals that MP2 and HSE06 hardly fill. MP2 adds those orbitals and the step to x2c-QZVPPall with diffuse functions, without extrapolating. Whatever the cluster leaves out, such as most of a molecule's binding by dispersion, stays the hybrid's. As a test of the cut, the change from r²SCAN+rVV10 to HSE06-D3(BJ) in the reaction energy differs by 0.04 eV between cluster and slab, or 1% of that value. In six steps of deposition, ωB97M-V's values on a cluster lay a mean 0.07 eV (6%) from its values on the whole slab in our DFT code, mostly binding more, and 0.19 eV (25%) for one adsorption.", "zero_point_terms": "They are harmonic, from the vibrations of 12 atoms at and around the reacting bonds, with all the others held. DFT's are from central differences of 0.03 Å, which soften the turning of an X–H, so that a free H₂'s or HF's reads up to about 200i cm⁻¹. "}, "known_errors": ["Where 17 saddles from the same search were set against experiments, mostly for small molecules on silicon and metals, r²SCAN+rVV10's energy from the gas was off by 0.38 eV on average (70% of their mean size), and too low in 16. Against seven measured activation energies of eliminations from silanes, halodisilanes and germanes in the gas, r²SCAN+rVV10 with zero-point terms was off by 0.18 eV on average (8%), and missed our mark on the changes between like reactions (0.28 eV off, or about 100% of their mean size). On those molecules ωB97M-V (7%) and CCSD(T) (5%) met our marks. The highest step of one atom's removal didn't predict the measured activation energies of eight whole etches of Si and SiO₂, and missed our mark. Three of those, all by halogens or their atoms, had a stage for which no path to a stable product was found, and the other five were off by 0.8 eV on average (about 80%). These checks, and any counts of repeated searches, are from calculations in our DFT code, another code. The quickest 26 of 28 steps that were searched afresh in both codes had the same sort of outcome, though in one a search found only a part of the path. Their r²SCAN+rVV10 barriers and other energies differed by a mean 0.018 eV (under 2%), and by at most 0.05 eV but for two reaction energies (0.13 and 0.28 eV), whose searches probably found different products. The other 2 weren't compared.", "In a random 44 steps with a whole barrier, a harder search from another seed moved that by a mean 0.04 eV (3%), and lowered no highest saddle by over 0.05 eV, but in two it found only a barrier 0.3 or 0.5 eV (5 or 48%) higher. Of eight with a partial or stray path, it lowered one by 1.05 eV (75% of those barriers' mean). Of 11 with no barrier, it gave a saddle in one. ", "Energies are electronic ones, extrapolated to no smearing, with no zero-point, thermal or entropy terms and no spin–orbit coupling. They hold for this slab and coverage, and the slab's size wasn't varied for this case.", "Only this bond was searched, so the etchant may react more easily at another. "], "doubts": ["Some of these results are doubtful; see the notes after them."], "reacting_bonds": {"mechanism_searched": "A search for the cleavage of just this bond found no path from the whole etchant and surface. So this one asked only for one F–F bond's parting beside it, and the equation tells what followed.", "how_the_search_began": "side on", "bonds_to_break": ["F85–F86"], "pairs_that_the_search_drew_together": ["Si49–F85", "Si46–F86"], "bonds_free_to_break_or_stay": ["Si49–Si46"]}, "outcome": "No barrier was found along this path. DFT followed it downhill to the reacted state. It starts 0.11 eV below the reactants apart, with the gas's nearest atom 2.8 Å from one of the surface's.", "values": [{"quantity": "barrier from the path's start to its end", "definition": "No saddle was found, in r²SCAN+rVV10. The other methods didn't test that.", "eV": {"r²SCAN+rVV10": 0.0}}, {"quantity": "reaction energy", "definition": "The energy of the path's end less that of the reactants apart. It's negative where the step releases energy. The product is the minimum in which this path ends, and may not be the lowest.", "eV": {"r²SCAN+rVV10": -6.78, "CCSD(T) on a cluster": -6.84, "HSE06-D3(BJ)": -6.75, "rev-vdW-DF2": -6.51, "RPBE": -6.22, "ωB97M-V on a cluster": -6.83}, "agreement": "The slab's 3 methods with dispersion agree on the sign, and span 0.27 eV, or 4% of r²SCAN+rVV10's value. RPBE, without dispersion, has the same sign as r²SCAN+rVV10.", "zero_point_term_to_add_eV": {"r²SCAN+rVV10": 0.07}}], "states": {"about": "All of these are r²SCAN+rVV10's, unless a key names another method. An atom's number is its place in the cell, and a bonded neighbour is any atom within about 1.3 times the sum of the covalent radii, which at a saddle can be a mere contact. Energies count from the surface before the step, with any arriving gas far away. Stiff vibrations are the harmonic ones above 1300 cm⁻¹, of the atoms around the reacting bonds alone. A slab's gap and edges are those of the whole thin slab at its k-points, surface states and underside included, so they aren't the material's own. Those points omit Γ, so they can overstate even the slab's gap, and serve only to compare states. Where a molecule has no bound empty level, its LUMO is a state of its box. The dipole is the whole cell's, and is positive where its positive end is on top. Bader's charges are left out where their basins were doubtful, and on a slab with covalent bonds between like atoms, where their signs can mislead. Hirshfeld's are on another scale, and are usually several times smaller. ", "in_order": [{"state": "the surface before the step", "is": "a minimum", "lengths_Å": {"Si49–Si46": 2.35}, "stiff_vibrations_per_cm": [2145, 2145, 2150], "bonded_neighbours_Å": {"Si46": "Si49 2.35, Si28 2.35, Si37 2.35, Si39 2.35", "Si49": "H73 1.49, Si56 2.34, Si58 2.34, Si46 2.35"}, "hirshfeld_charges_e": {"Si46": 0.0, "Si49": 0.07}, "gap_eV": {"r²SCAN+rVV10": 2.07, "HSE06-D3(BJ)": 2.51}, "band_edges_from_the_vacuum_eV": {"r²SCAN+rVV10": {"highest_filled": -5.31, "lowest_empty": -3.23}, "HSE06-D3(BJ)": {"highest_filled": -5.54, "lowest_empty": -3.03}}, "dipole_e_Å": 0.0}, {"state": "the arriving gas", "is": "a molecule of F₂", "lengths_Å": {"F85–F86": 1.4}, "bonded_neighbours_Å": {"F85": "F86 1.40", "F86": "F85 1.40"}, "hirshfeld_charges_e": {"F85": 0.0, "F86": 0.0}, "homo_lumo_gap_eV": {"r²SCAN+rVV10": 4.66, "HSE06-D3(BJ)": 7.13}}, {"state": "the path's start", "is": "no minimum, but the point from which DFT's free relaxation began, as the potential's search placed it", "energy_eV": -0.11, "lengths_Å": {"F85–F86": 1.43, "Si49–F85": 4.66, "Si46–F86": 5.61, "Si49–Si46": 2.35}}, {"state": "the path's end", "is": "a minimum", "energy_eV": -6.78, "lengths_Å": {"F85–F86": 3.17, "Si49–F85": 1.62, "Si46–F86": 5.76, "Si49–Si46": 2.35}, "stiff_vibrations_per_cm": [2152, 2167, 3859], "bonded_neighbours_Å": {"Si46": "Si28 2.35, Si49 2.35, Si39 2.35, Si37 2.36", "Si49": "F85 1.62, Si56 2.35, Si58 2.35, Si46 2.35", "F85": "Si49 1.62", "F86": "H73 0.93"}, "hirshfeld_charges_e": {"Si46": -0.01, "Si49": 0.18, "F85": -0.19, "F86": -0.21}, "gap_eV": {"r²SCAN+rVV10": 2.08, "HSE06-D3(BJ)": 2.51}, "dipole_e_Å": -0.35, "other_bonds_since_the_reactants": "H73–F86 formed, and Si49–H73 parted"}]}, "structures": {"about": "Positions in Å of the reacting groups and the atoms that hold them, with the vacuum along +z. The minima and saddles are r²SCAN+rVV10's. The slab is periodic in its plane, so two bonded atoms may be printed a cell apart.", "the path's start": "Si28 5.77 4.08 11.05; Si37 3.84 1.36 12.96; Si39 7.69 1.36 12.97; Si46 5.77 2.72 12.97; Si49 5.77 4.09 14.88; Si56 3.85 5.43 14.88; Si58 7.69 5.43 14.87; H73 5.78 3.21 16.09; F85 2.89 4.88 18.46; F86 4.03 4.08 18.13", "the path's end": "Si28 5.77 4.08 11.03; Si37 3.84 1.36 12.96; Si39 7.69 1.36 12.96; Si46 5.77 2.72 12.94; Si49 5.77 4.09 14.85; Si56 3.84 5.43 14.88; Si58 7.68 5.44 14.89; H73 8.59 3.63 17.39; F85 5.76 3.10 16.13; F86 8.10 4.10 18.03"}, "notes_on_the_results": {"doubts": ["By the path's end, Si49–H73 parted too. The search didn't ask for that, and the energies include it."]}, "run_times": ["search for the step's paths with the learned potential PET-MAD and D3(BJ), 2 runs (86 atoms): 629 to 4,070 s each on 16 vCPUs (AMD EPYC).", "starts for a second search with the learned potential PET-MAD and D3(BJ), 2 runs (86 atoms): 318 to 361 s each on 8 vCPUs (AMD EPYC).", "searches for saddles and their ends with a learned potential, and not DFT, 2 runs (86 atoms): 39 to 88 s each on one shared H100.", "search for the lowest product with the learned potential PET-MAD and D3(BJ) (86 atoms): 259 s on 16 vCPUs (AMD EPYC).", "single points of a molecule or a capped cluster in HSE06-D3(BJ), ωB97M-V, r²SCAN+rVV10, in a triple-zeta basis, in PySCF, 3 runs (2 to 25 atoms): 13 to 441 s each on 8 vCPUs (AMD EPYC).", "CCSD(T) of a molecule or a capped cluster in a triple-zeta basis, with MP2 in a quadruple-zeta one, in PySCF, 2 runs (23 to 25 atoms): 531 to 1,342 s each on 16 vCPUs (AMD EPYC).", "CCSD(T) of a molecule or a capped cluster in a triple-zeta basis, with MP2 in a quadruple-zeta one, in PySCF (2 atoms): 7 s on 8 vCPUs (AMD EPYC).", "search for open lines to the bond with the learned potential PET-MAD and D3(BJ) (86 atoms): 533 s on 16 vCPUs (AMD EPYC).", "search for an intact product with the learned potential PET-MAD and D3(BJ) (86 atoms): 371 s on 16 vCPUs (AMD EPYC)."]}